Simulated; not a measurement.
{"formula": "Ti2VZnN", "space_group": "P4/mmm", "property": "magnetic ground state among collinear orders", "method": {"name": "r²SCAN", "program": "dft", "known_error": "On metals of V to Ni other than oxides and halides in our tests, it told rightly whether a magnet has a net moment or is an antiferromagnet in 82 of 96, made strong magnets' net moments 14% too large on average, and gave moments to 13 of 22 that have no magnetic order. Its competing phases and elements may have used any of our builds. Put on one zero, their energies agreed within 0.13 meV per atom in nine of ten, but about one magnetic run in fifty ended in another state."}, "notes": ["The moments are spins alone, and a site's is that within a sphere whose radius is about 0.4 of its atom's shortest bond.", "Plain r²SCAN's moments in the antiferromagnetic metals that we tested were about right where the measured ones are large, but 1 to 2 μB too high where those are about 2 μB or less. Plain r²SCAN also gives moments, small or large, to many metals that have no magnetic order."], "caution": "Some of these results are doubtful; see the notes after them.", "values": {"magnetic_order": "antiferromagnetic", "kind_of_order_is_decided_in_this_method": true, "net_moment_μB_per_formula_unit": 0.0, "site_moments_μB": {"V": [1.17, -1.17]}, "list_of_orders": [{"order": "the ground state's order (spins opposed in all of the V–V pairs at 3.90 Å and none at 4.12 Å)", "energy_meV_per_magnetic_atom": -181}, {"order": "spins opposed in all of the V–V pairs at 3.90 Å and all at 4.12 Å (0.7 μB on V)", "energy_meV_per_magnetic_atom": -3.2}, {"order": "parallel spins", "energy_meV_per_magnetic_atom": 0}, {"order": "spins opposed in none of the V–V pairs at 3.90 Å and half at 4.12 Å (0.8 μB on V)", "energy_meV_per_magnetic_atom": 30}]}, "structure": {"cell": {"a": 4.115, "c": 3.902}, "sites": [["Ti", "2e", 0, 0.5, 0.5], ["V", "1a", 0, 0, 0], ["Zn", "1c", 0.5, 0.5, 0], ["N", "1b", 0, 0, 0.5]], "relaxed_in": "r²SCAN", "starting_structure": "a calculated one from the Alexandria database"}, "ground_state": {"method": "r²SCAN", "program": "dft", "energy_above_hull_meV_per_atom": 40}, "notes_on_the_results": {"notes": ["By their coarse meshes of k-points, the list's energies can be several meV off.", "Spins are opposed in all of the V–V pairs at 3.90 Å and in none at 4.12 Å. The spins form alternating (001) layers, 3.9 Å apart. The pairs that N bridges at over 140° are V–N–V at 3.90 Å (180°), all opposed. Only some starts reach its moments, and DFT often gives such a metal moments that the real one lacks, so this one's may not be real.", "This is the lowest state found from 15 collinear starts. The list's distances and energies, per V, are from rougher runs with fewer k-points, on one structure close to the final one. With the two compared states relaxed and with the full k-points, this state lies 168 meV per V below the state without moments. The list leaves out further states, from +53 up."]}}